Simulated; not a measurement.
{"formula": "ZnGa2GeN4", "space_group": "I-42m", "property": "point defect", "of": {"defect": "Ga vacancy"}, "method": {"name": "r²SCAN supercell at one k-point, searched from several starting structures in PBEsol, corrected for its size, and set against HSE06's band edges", "program": "VASP 6.6.1, with our DFT code for the band edges and the permittivity, and pydefect 0.10.1 for the correction", "known_error": "This sort of defect wasn't checked systematically, but donors' levels deeper than 0.1 eV were 0.4 eV from measured ones on average, and anion vacancies' 0.6 eV, and localised holes were up to 0.8 eV too deep; formation energies were 0.5 eV off for Schottky and Frenkel pairs, nearly all in halides, and a like calculation of neutral oxygen vacancies was 0.8 eV off."}, "notes": ["Charges from +3 to −3 were calculated, in a supercell of 80 atoms whose images lie 10.0 Å apart. There, at one mean-value k-point, away from Γ, VASP relaxed 40 defect structures with PBEsol, and then, with r²SCAN, the best at each charge that the defect held. A relaxation stops, often at its first step in the second functional, once it is predicted to gain under 4 meV more in the first or 8 meV in the second, and that gain is counted. One that runs out of steps may have up to 50 meV left. The size correction (after Kumagai and Oba) uses a static permittivity of 9.9 to 10.1 by axis.", "At a charge of −1 or above, the vacancy's holes can bond the anions around it in many ways. So further starting structures brought those anions together, or moved one towards the empty site. The most promising new structures, if any, were also relaxed in r²SCAN, and count where it finds them clearly lower. A still lower one isn't ruled out.", "The remaining notes are on the crystal's structure and ground state.", "The gap in r²SCAN is typically 20 to 30% too narrow, by our tests."], "caution": "Some of these results are doubtful; see the notes after them.", "structure": {"cell": {"a": 4.524, "c": 8.867}, "sites": [["Zn", "2a", 0, 0, 0], ["Ga", "4d", 0, 0.5, 0.25], ["Ge", "2b", 0, 0, 0.5], ["N", "8i", 0.234, 0.234, 0.3748]], "relaxed_in": "r²SCAN", "starting_structure": "a calculated one from the Alexandria database"}, "values": {"host_band_gap_eV": 2.99, "stable_charges": null, "transition_levels": [{"charges": "+3/+2", "above_valence_band_eV": 0.42, "below_conduction_band_eV": 2.57}, {"charges": "+2/+1", "above_valence_band_eV": null, "below_conduction_band_eV": null}, {"charges": "+1/0", "above_valence_band_eV": null, "below_conduction_band_eV": null}, {"charges": "0/-1", "above_valence_band_eV": 1.55, "below_conduction_band_eV": 1.44}, {"charges": "-1/-2", "above_valence_band_eV": null, "below_conduction_band_eV": null}, {"charges": "-2/-3", "above_valence_band_eV": 2.41, "below_conduction_band_eV": 0.58, "kind": "hole localised at the defect"}], "formation_energy_with_fermi_level_at_valence_band_top_eV": {"+3": 4.96, "+2": 5.37, "+1": null, "0": 6.79, "-1": 8.34, "-2": 10.24, "-3": 12.65}, "formation_energy_with_fermi_level_in_mid_gap_eV": null, "growth_for_these_energies": {"chemical_potentials_from_elements_at_0_K_eV": {"Ga": -0.63}, "in_equilibrium_with": ["the phases into which the crystal would decompose, in its place", "elemental Ge", "elemental Zn", "solid GaN from the Materials Project", "solid ZnGeN₂ from the Materials Project"]}, "unpaired_electrons": {"+3": 0, "+2": 1, "+1": 0, "0": 3, "-1": 2, "-2": 1, "-3": 0}, "capture_of_a_carrier": {"charge_before": -1, "captures": "hole", "zero_phonon_line_eV": 1.55, "relaxation_energy_eV": 0.3, "mean_phonon_energy_meV": 60, "huang_rhys_factor": 5.0, "classical_barrier_to_nonradiative_capture_eV": 1.31, "emission_peak_if_radiative_eV": 1.25, "emission_width_at_300_K_eV": 0.35}}, "ground_state": {"method": "r²SCAN", "program": "our DFT code", "energy_above_hull_meV_per_atom": 6, "magnetic_order": "none"}, "notes_on_the_results": {"notes": ["Aligned by the mean electrostatic potential, HSE06's valence-band top lies 0.61 eV below r²SCAN's, and its conduction-band bottom 0.28 eV above r²SCAN's, whose gap is 2.11 eV with the supercell's settings. Unless it is said below, a deep level stays put while those edges move, so its depth changes by that edge's shift.", "The level (−1/−2) isn't settled, since if the localised hole comes out too deep, it comes out too near the valence band. The crossing (−1/−3) doesn't depend on that, and lies 2.16 eV above the valence-band top. At the level (−2/−3) the hole is localised on a single N (one with 1 Ga, 1 Ge and 1 Zn neighbours). Its energy is taken from the orbital that it empties, in the distorted cell with that orbital filled, since r²SCAN would spread it out, and moves with the valence-band top from r²SCAN to HSE06.", "At a charge of −3, its 4 nearest N (at first 1.95 Å away) move about 0.1 Å outwards. At a charge of −1, with two unpaired electrons and 72% of the atoms' spin on three N, its 4 nearest N (at first 1.95 Å away) move about 0.2 Å outwards. At a charge of 0, with three unpaired electrons and 77% of the atoms' spin on four N, its 4 nearest N (at first 1.95 Å away) move about 0.15 Å outwards. At a charge of +2, with one unpaired electron and 44% of the atoms' spin on one N, one N atom nearby moves 2.4 Å, into the empty site, and then has 3 N at 1.43 to 1.46 Å. At a charge of +3, one N atom nearby moves 2.1 Å, into the empty site, and then has 3 N at 1.50 to 1.54 Å. At a charge of −2 the defect has the localised hole. 63% of its orbital is on one N. The N's bond to Ge, of 1.79 Å, lengthens by 0.06 Å, its bond to Ga, of 1.85 Å, lengthens by 0.06 Å, and its bond to Zn, of 1.93 Å, lengthens by 0.03 Å.", "By these energies the crystal can't form from N₂ at 1000 K and 1 bar (−1.03 eV for N), so, of the growths that its competing phases allow, the one that needs the least of that gas is taken, whether or not it is the best. These energies put the crystal 6 meV per atom above its competing phases of other formulas, which is within the functional's error, so it is taken as level with them, which narrows the chemical potentials' range or fixes them.", "At a charge of −1 the defect can capture a hole from the valence-band top, which frees 1.55 eV. The atoms then move, by 1.2 amu^½ Å in mass-weighted distance, and give 0.30 eV to phonons, so the emission peaks at 1.25 eV. Of that relaxation, 0.15 eV is the correction for the cell's size, mostly for the ions' polarisation beyond it. The motion and its forces are only those within the cell. By the forces that set off that motion, the phonons' mean energy is 60 meV, and so the Huang–Rhys factor is 5.0. That makes the band 0.32 eV wide at half its height in the cold, and 0.35 eV at 300 K. The two states' parabolas cross 1.3 eV up, which is the classical barrier to capture without light. Any error in HSE06's gap passes into these energies. Stiff modes rule the phonons' mean energy, so the Huang–Rhys factor is a lower bound. In our tests in GaN, this method's emission peaks were 0.15 to 0.9 eV too low.", "The closed shell at a charge of +1 came out unstable beside a stable open one, from whose structure it wasn't started. So a lower form or spin of it may have been missed, and its energy and levels aren't settled. That charge may be the lowest in mid-gap, so the energy there isn't settled. With the Fermi level at the valence-band top, Ge on Ga's site and a distant vacancy of Ge together cost 2.9 eV less, so there this vacancy may turn into such a pair.", "These numbers aren't settled, and are only for information. The charges that came out stable are +3, +2, 0, −1, −2 and −3. With the Fermi level at the valence-band top, the formation energy came out at 6.21 eV at a charge of +1. Counted from the valence-band top, the runs put the level (+2/0) at 0.71 eV and the level (−1/−2) at 1.90 eV. In mid-gap the formation energy came out at 6.79 eV.", "The size correction reaches 2.5 eV, so the energy at a charge of −3 is less sure. The level (+3/+2) lies inside r²SCAN's own valence band, and would leave the gap if it moved with that edge to HSE06's. The charge −2 is stable by only 0.25 eV, which is within this method's error, so it may not be stable at all. Its structure at a charge of +1 isn't described here, and may differ by bonds that are broken or made. Each charge's spin was chosen at a k-point that splits degenerate levels, and in PBEsol unless another came close there, so a higher one may be the true one. At a charge of +2 and +3 it has in effect become N on Ga's site beside a vacancy of N. No barrier to that change was calculated, so a plain vacancy may persist, with other levels. Only the nearest neighbours are listed, so longer bonds may be left out. HSE06 often makes so wide a gap too narrow, by a few tenths of an eV or, in the widest, by over 2 eV, so levels may lie further from one edge or both than is given, and one just inside the true gap may be missed. The edges' error also passes into the formation energies of charged states, and of those with a shallow or localised carrier."]}, "run_times": {"this_property": ["Our DFT code, r²SCAN single point (8 atoms, 5×5×5 k-mesh): 7 s on 4 vCPUs (AMD EPYC).", "Our DFT code, HSE06 single point (8 atoms, 5×5×5 k-mesh): 13 s on 16 vCPUs (AMD EPYC).", "Our DFT code, r²SCAN single point with band energies (8 atoms, 245 k-points, bands at 4 k-points): 8 s on 4 vCPUs (AMD EPYC).", "Our DFT code, r²SCAN DFPT Γ-point phonons, permittivity and Born charges with their ground state (8 atoms, 147 k-points, further k-points of its own for the field's response): 83 s on 4 vCPUs (Intel Xeon Platinum 8488C).", "pydefect, finite-size charge corrections, 52 runs: 2 to 3 s each on 4 vCPUs, summing to 2.0 min.", "Its runs, timed or not, include those on the perfect crystal, and any on an element, but not those behind its hull of competing phases."]}}